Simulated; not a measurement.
{"formula": "NaBa3BiO6", "space_group": "R-3c", "property": "relaxed structure and formation energy", "method": {"name": "r²SCAN", "program": "dft", "known_error": "On oxides and halides in our tests, it missed measured formation enthalpies by 0.07 eV per atom and volumes by 1% on average. Its competing phases and elements may have used any of our builds. Put on one zero, their energies agreed within 0.13 meV per atom in nine of ten, but about one magnetic run in fifty ended in another state."}, "notes": ["A learned potential took the relaxation's first steps, and DFT finished it. No distortion of lower symmetry was looked for, except any that an order of spins or orbitals brings, so the crystal may be unstable against one.", "The values with spin–orbit coupling rest on a further run, with no atom moved. All the others leave it out. In our tests on four compounds of Pb, formation energies lay 0.12 eV per atom below measured enthalpies on average without the coupling, and 0.03 below with it.", "The hull is built from a list of measured and predicted phases of these elements, in the same method. Most of those were relaxed by a learned potential and then loosely by DFT, which in a few left the potential's cell as it was.", "Without spin–orbit coupling, which lowers free atoms of Tl, Pb, Bi and Po, the cohesive energy is too high.", "The formation energy is relative to bcc Na, bcc Ba, rhombohedral Bi and O₂ molecules.", "Our list of phases has no other structure of this formula, so none was compared.", "The gap in r²SCAN is typically 20 to 30% too narrow, by our tests."], "values": {"formation_energy_eV_per_atom": -2.291, "energy_above_hull_meV_per_atom": 0, "cohesive_energy_eV_per_atom": 4.7, "band_gap_eV": 2.54, "gap_is_direct": false, "least_direct_gap_eV": 2.71, "density_g_per_cm3": 6.45, "volume_Å3_per_atom": 17.31, "magnetic_order": "none", "formation_energy_with_spin_orbit_eV_per_atom": -2.251, "band_gap_with_spin_orbit_eV": 2.57, "least_direct_gap_with_spin_orbit_eV": 2.72, "dimensions_of_bonding": 3, "is_polar": false, "nearest_neighbours_Å": {"Bi–O": 2.13, "Na–O": 2.48, "Ba–O": 2.64}, "neighbours": {"Na": "6 O at 2.48 Å [distorted NaO₆ trigonal prism]", "Ba": "8 O at 2.64 to 3.06 Å", "Bi": "6 O at 2.13 Å [BiO₆ octahedron]", "O": "1 Bi at 2.13 Å, 1 Na at 2.48 Å and 4 Ba at 2.64 to 3.06 Å"}, "shortest_distances_of_other_pairs_Å": {"Na–Bi": 3.03, "Ba–Bi": 3.54, "Na–Ba": 3.66, "Ba–Ba": 3.95}, "lowest_mixture_of_other_formulas": [{"formula": "NaBa4Bi3O12", "space_group": "Im-3m", "share_of_atoms": 0.455, "formation_energy_eV_per_atom": -1.993, "structure_is_from": "the Materials Project"}, {"formula": "BaO", "space_group": "Fm-3m", "share_of_atoms": 0.364, "formation_energy_eV_per_atom": -2.759, "structure_is_from": "the Materials Project"}, {"formula": "Na3BiO4", "space_group": "P2/c", "share_of_atoms": 0.182, "formation_energy_eV_per_atom": -1.527, "structure_is_from": "the Materials Project"}], "energy_above_that_mixture_meV_per_atom": -104}, "structure": {"cell": {"a": 10.432, "c": 12.121}, "sites": [["Na", "6a", 0, 0, 0.25], ["Ba", "18e", 0.3504, 0, 0.25], ["Bi", "6b", 0, 0, 0], ["O", "36f", 0.0214, 0.1753, 0.3972]], "relaxed_in": "r²SCAN", "before_relaxation": {"source": "a calculated one from the Materials Project", "space_group": "R-3c", "cell": {"a": 10.562, "c": 12.328}, "sites": [["Na", "6a", 0, 0, 0.25], ["Ba", "18e", 0.3511, 0, 0.25], ["Bi", "6b", 0, 0, 0], ["O", "36f", 0.0209, 0.1762, 0.3972]]}}, "notes_on_the_results": {"notes": ["Through its 6 O, Na shares faces with 2 Bi, edges with 9 Ba, and corners with 6 Ba. Through its 8 O, Ba shares faces with 4 Ba and 2 Bi, edges with 3 Na and 4 Ba, and corners with 2 Na, 4 Ba and 2 Bi. Through its 6 O, Bi shares faces with 2 Na and 6 Ba, and corners with 6 Ba.", "The relaxed crystal is itself among the listed phases, one from the Materials Project, and the Materials Project or the COD lists a sample in its space group.", "No moments survive from a start with parallel spins.", "The band gap is indirect, from the zone-boundary point k = (0.5, 0.5, 0) to Γ. The least direct gap lies at Γ. Here k is in the reciprocal axes of the conventional cell."]}, "run_times": {"relaxation_and_ground_state": ["r²SCAN single point, 3 runs (22 atoms): from 11 s (3×3×3 k-mesh) to 24 s (32 k-points, spin-polarised) on 4 vCPUs (AMD EPYC), summing to 53 s.", "r²SCAN relaxation (22 atoms, 32 k-points, 5 steps): 10 s on 16 vCPUs (AMD EPYC).", "r²SCAN single point with band energies (22 atoms, 32 k-points, bands at 23 k-points): 10 s on 16 vCPUs (AMD EPYC).", "r²SCAN single point with band energies (22 atoms, 32 k-points, bands at 8 k-points): 14 s on 4 vCPUs (AMD EPYC).", "r²SCAN+SOC single point with band energies (22 atoms, 3×3×3 k-mesh, bands at 10 k-points): 19 s on 16 vCPUs (AMD EPYC).", "Together these used 15 vCPU-minutes."]}}